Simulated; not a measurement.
{"formula": "Mg2TiTaN4", "space_group": "P2/m", "property": "Bader charges", "method": {"name": "r²SCAN, with Bader's analysis of the density", "program": "our DFT code", "known_error": "In our tests on over 100 crystals, our DFT code's and VASP's mean charges of an element differed by 0.01 e in the median, and by about 0.3 e at most, in perchlorates, where our DFT code's match a calculation with all the electrons."}, "notes": ["A Bader charge is not an oxidation state: in a salt it's usually smaller, and in an alloy it also counts how the atoms share the space.", "Our own script averages the atoms' charges, and gives any maximum of the density on a bond between two like atoms of a non-metal or metalloid to those atoms.", "Electrons between the atoms, as in an electride, count as an atom's unless the density has a maximum there.", "The values leave out spin–orbit coupling."], "values": {"mean_charges_e": {"Mg": 1.73, "Ti": 1.97, "Ta": 2.42, "N": -1.96}, "mean_basin_volumes_Å3": {"Mg": 4.6, "Ti": 7.6, "Ta": 9.8, "N": 13.6}}, "structure": {"cell": {"a": 5.253, "b": 3.037, "c": 5.357, "beta": 108.99}, "sites": [["Mg", "1a", 0, 0, 0], ["Mg", "1e", 0.5, 0.5, 0], ["Ti", "1f", 0, 0.5, 0.5], ["Ta", "1g", 0.5, 0, 0.5], ["N", "2m", 0.2454, 0, 0.7345], ["N", "2n", 0.2538, 0.5, 0.2616]], "relaxed_in": "r²SCAN", "starting_structure": "a calculated one from the Alexandria database"}, "ground_state": {"method": "r²SCAN", "program": "our DFT code", "energy_above_hull_meV_per_atom": 37, "magnetic_order": "none"}, "run_times": {"this_property": ["Our DFT code, r²SCAN single point with Bader charges (8 atoms, 1,008 k-points): 9 s on 16 vCPUs (AMD EPYC)."]}}